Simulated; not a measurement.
{"series": "Fe on Sb's site in different crystals", "what_changes": "the host, in order of its band gap", "about": "These values are gathered from the members' own records, and the series may have further members that aren't given here. A pair of members is compared in the methods that have both. The methods disagree on it if two put it in opposite orders, each by more than any stated margin, and it's otherwise too close to tell if one is within that margin. Signs are counted likewise. A percentage is null where the mean size is within the margin. Agreement between methods doesn't show that they're right.", "quantities": [{"quantity": "the donor level, at which it stops being positive, in eV below the conduction-band bottom", "methods_and_checks": ["Each member is one guest atom in a supercell at one k-point, corrected for the cell's size, and usually by a larger cell in r²SCAN, which in narrow gaps has four. With VASP its structures were searched for in PBEsol and relaxed in r²SCAN, with rVV10 where that is named. The hybrids HSE06 and DD-RSH-CAM, in our DFT code, start mainly from those and from each other's, and r²SCAN's levels are set against HSE06's band edges, so the three aren't independent. Spin–orbit coupling is left out. Where an element has several sites, members may be on different ones. A value that isn't settled is left out, and the members' own records have further doubts. On 104 measured levels r²SCAN was 14% of the gap off on average, which passed our mark. It missed on 3d metals on a site and in Ge. On 105 measured levels HSE06 was 13% of the gap off on average, which passed our mark. It missed on 3d metals on a site, on interstitials and in Ge. On 98 measured levels DD-RSH-CAM was 16% of the gap off on average, which passed our mark. It missed on 3d metals on a site, on interstitials, in Ge, on single acceptors, on interstitial hydrogen and on 3d metals. The tests of the method as it's run here weren't blind: the calculation, and our rules for which values count, were refined after results on those cases had been seen, though nothing was fitted to them. In earlier blind tests against measurement, all three passed our mark on hydrogen and missed it on single donors, and r²SCAN passed it on 3d metals and missed it on single acceptors. A level in the gap is never negative, so the tally of signs says nothing here."], "members": [{"member": "Sb2Te3 (R-3m)", "note": "None was found in r²SCAN+rVV10. None is counted, though there may be one, in HSE06 and DD-RSH-CAM."}, {"member": "BiSbTe3 (P2/m)", "note": "None was found in r²SCAN+rVV10. None is counted, though there may be one, in HSE06 and DD-RSH-CAM."}, {"member": "Sb2Se3 (Pnma)", "note": "None was found in HSE06. It isn't settled in DD-RSH-CAM.", "r²SCAN+rVV10": 1.29}, {"member": "Sb2S3 (Pnma)", "note": "None is counted, though there may be one, in HSE06 and DD-RSH-CAM.", "r²SCAN+rVV10": 1.68}]}, {"quantity": "the acceptor level, at which it turns negative, in eV above the valence-band top", "methods_and_checks": ["Each member is one guest atom in a supercell at one k-point, corrected for the cell's size, and usually by a larger cell in r²SCAN, which in narrow gaps has four. With VASP its structures were searched for in PBEsol and relaxed in r²SCAN, with rVV10 where that is named. The hybrids HSE06 and DD-RSH-CAM, in our DFT code, start mainly from those and from each other's, and r²SCAN's levels are set against HSE06's band edges, so the three aren't independent. Spin–orbit coupling is left out. Where an element has several sites, members may be on different ones. A value that isn't settled is left out, and the members' own records have further doubts. On 104 measured levels r²SCAN was 14% of the gap off on average, which passed our mark. It missed on 3d metals on a site and in Ge. On 105 measured levels HSE06 was 13% of the gap off on average, which passed our mark. It missed on 3d metals on a site, on interstitials and in Ge. On 98 measured levels DD-RSH-CAM was 16% of the gap off on average, which passed our mark. It missed on 3d metals on a site, on interstitials, in Ge, on single acceptors, on interstitial hydrogen and on 3d metals. The tests of the method as it's run here weren't blind: the calculation, and our rules for which values count, were refined after results on those cases had been seen, though nothing was fitted to them. In earlier blind tests against measurement, all three passed our mark on hydrogen and missed it on single donors, and r²SCAN passed it on 3d metals and missed it on single acceptors. A level in the gap is never negative, so the tally of signs says nothing here."], "members": [{"member": "Sb2Te3 (R-3m)", "note": "It isn't settled in HSE06 and DD-RSH-CAM.", "r²SCAN+rVV10": 0.0}, {"member": "BiSbTe3 (P2/m)", "note": "It isn't settled in HSE06 and DD-RSH-CAM.", "r²SCAN+rVV10": 0.17}, {"member": "Sb2Se3 (Pnma)", "note": "It isn't settled in DD-RSH-CAM.", "r²SCAN+rVV10": 0.91, "HSE06": 0.47}, {"member": "Sb2S3 (Pnma)", "r²SCAN+rVV10": 1.1, "HSE06": 0.62, "DD-RSH-CAM": 0.63}], "agreement": {"margin": 0.05, "all methods": {"on_each_member's_sign": {"agree": 2, "disagree": 0}, "on_each_pair's_order": {"agree": 1, "disagree": 0}}, "HSE06 against r²SCAN+rVV10": {"on_each_member's_sign": {"agree": 2, "disagree": 0}, "on_each_pair's_order": {"agree": 1, "disagree": 0}, "mean_difference": -0.46, "mean_absolute_difference_as_percent_of_the_mean_size": 45.8, "mean_absolute_difference_in_changes_between_members_as_percent_of_their_mean_size": 21.1}}}, {"quantity": "formation energy from the elements at 0 K, with the Fermi level in mid-gap, in eV", "methods_and_checks": ["The guest comes from its element at 0 K, and any atom that it replaces returns to its own, so no compound limits their chemical potentials. The Fermi level is in the middle of HSE06's gap, and each method has its own lowest charge there. The elements have r²SCAN's structures and magnetic orders in each method, but for weak moments and moves worth under 0.05 eV, and any change that r²SCAN found in a larger supercell is added in each. Unless it's noted otherwise, the r²SCAN and rev-vdW-DF2 values are VASP's, shifted by our DFT code's difference from it on single points in r²SCAN. The HSE06 value comes from the same code and supercells as its levels, with no dispersion forces. The rev-vdW-DF2 value comes from single points in VASP on r²SCAN's structures and spins, at each charge within 0.5 eV of the lowest in r²SCAN. HSE06's and rev-vdW-DF2's formation energies haven't been checked against measurements."], "members": [{"member": "Sb2Te3 (R-3m)", "r²SCAN+rVV10": 0.45, "rev-vdW-DF2": 0.83}, {"member": "BiSbTe3 (P2/m)", "r²SCAN+rVV10": 0.71, "rev-vdW-DF2": 1.16}, {"member": "Sb2Se3 (Pnma)", "note": "The charge in mid-gap is 0 in r²SCAN+rVV10, −1 in HSE06, 0 in rev-vdW-DF2. HSE06's value rests on elemental Fe, and a hybrid is poorly suited to a magnetic metal.", "r²SCAN+rVV10": 0.45, "HSE06": -0.36, "rev-vdW-DF2": 0.91}, {"member": "Sb2S3 (Pnma)", "note": "The charge in mid-gap is 0 in r²SCAN+rVV10, −1 in HSE06, 0 in rev-vdW-DF2. HSE06's value rests on elemental Fe, and a hybrid is poorly suited to a magnetic metal.", "r²SCAN+rVV10": 0.17, "HSE06": -0.71, "rev-vdW-DF2": 0.68}], "agreement": {"margin": 0.1, "all methods": {"on_each_member's_sign": {"agree": 2, "disagree": 2}, "on_each_pair's_order": {"agree": 5, "disagree": 0, "too_close_to_tell": 1}}, "rev-vdW-DF2 against r²SCAN+rVV10": {"on_each_member's_sign": {"agree": 4, "disagree": 0}, "on_each_pair's_order": {"agree": 5, "disagree": 0, "too_close_to_tell": 1}, "mean_difference": 0.45, "mean_absolute_difference_as_percent_of_the_mean_size": 101.1, "mean_absolute_difference_in_changes_between_members_as_percent_of_their_mean_size": 24.7}, "HSE06 against r²SCAN+rVV10": {"on_each_member's_sign": {"agree": 0, "disagree": 2}, "on_each_pair's_order": {"agree": 1, "disagree": 0}, "mean_difference": -0.845, "mean_absolute_difference_as_percent_of_the_mean_size": 272.6, "mean_absolute_difference_in_changes_between_members_as_percent_of_their_mean_size": 25.0}}}]}